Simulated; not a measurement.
{"property": "core-level binding energies and their shifts (XPS)", "surface": "amorphous HfO₂ with 6.7 F per nm²", "species": "BF3 (boron trifluoride), adsorbed whole. 2 of its F are each bonded to 1 Hf of the surface; its B is bonded to 1 O of the surface.", "structure_from": "r²SCAN+rVV10 in our DFT code relaxed it, after a search with a learned potential. It's the lowest structure found in which the adsorbate stays whole, and its reactions, which may lead lower, weren't searched for. In that functional it lies at -1.69 eV from the clean slab and the free adsorbate.", "series": ["Core levels after adsorption of the compounds MF3 on amorphous HfO₂ with 6.7 F per nm², changing the central atom M"], "slab": "The slab was cut from a glass that the learned potential PET-MAD-S 1.6 quenched from the melt, and that r²SCAN+rVV10 relaxed to zero stress. Its lower part is held, and carries three split water molecules. That potential placed the water, and annealed the slab, and r²SCAN+rVV10 then chose among several forms. The top's F atoms took the places of the hydroxyls from four split water molecules. Here its cell has 55 O, 28 Hf, 11 F, 6 H and B in all, on 1.19 nm², which makes 0.84 of the added species per nm². This is one patch of 1.2 nm² of one glass, whose sites differ from each other and from other patches'. The clean face is metastable, as a rearranged form of a slab of 97 atoms lies about 0.3 eV lower in r²SCAN+rVV10.", "definition": "A binding energy is the energy that takes one electron out of that atom's core shell, with the other electrons relaxed and the nuclei held, as in the main line of an X-ray photoelectron spectrum (XPS). It counts from the clean face's vacuum level, with the substrate's own lines held where they are on the clean face, as spectra are aligned in practice. A measured spectrum counts from the sample's Fermi level, and so lies several eV lower, so it's the distances between the lines here, the substrate's included, that compare with one. A shift is this line less the other, so that a positive one is a higher binding energy. Its initial-state part is the change in the depth of the shell's Kohn–Sham level without a hole, and its final-state part is the rest, which is negative where the hole is better screened. Satellites, multiplets and vibrations are left out.", "method": "Plane-wave PAW DFT in VASP 6.6.1, in r²SCAN, HSE06 and PBEsol, all on that one structure, with a cutoff of 450 eV, real-space projectors, Gaussian smearing of 0.05 eV, the Γ point, and the Coulomb kernel cut off across the vacuum. The PAW files are O, Hf_sv_GW, F, H and B. Each energy is the difference of two self-consistent total energies, with and without the hole (ΔSCF). The hole is spherical and has no spin, and the rest of the core is frozen. The runs have no spin. The electron leaves the slab. Our own classical correction turns the thin slab, with a hole in every cell, into a thick solid with one hole. It treats the hole as a charge in a layered dielectric (after Komsa and Pasquarello, Phys. Rev. Lett. 110, 095505, 2013), whose permittivity is the slab's own answer to a field in r²SCAN. With a hole the bands' fillings are held, with few or no empty bands, so VASP's warnings of too few bands and of their order are expected. The energy is minimised until a step gains under 3 meV, or for at most 16 steps (twice, if those still gain over 30), in PBEsol from the ground state's orbitals, and then in each other functional from the last one's. That aims at the state which grows out of the ground state, though where the hole pulls an empty level down, electrons can drift into it. Charges are Bader's, from critic2, and count the hole's own. They're only a rough guide to a shift, since a hole makes its atom's basin swell, and the border between two atoms of one element moves easily. So a species' gain of Bader electrons overstates what the hole draws from the slab, most of all where its atom is bonded to the surface. A bond here is a distance within about 0.4 Å of the sum of two covalent radii.", "scale": "The calculation gives only differences, so each functional is made to match one measured line of each element, which no shift depends on: B 1s at 199.98 eV in BCl3 gas (as given by Beach, 1985); F 1s at 694.31 eV in HF gas (as given by Beach, 1985); Hf 4f7/2 at 14.2 eV from the Fermi level in hafnium (as given by the X-Ray Data Booklet), with HSE06 made to match r²SCAN on HfCl4 gas instead; O 1s at 539.9 eV in H2O gas (as given by Ozaki et al., 2016). ", "known_errors": "Our lab check was on OH, water and small molecules on oxides, half of them on TiO₂. r²SCAN missed 14 measured shifts between two lines of one element in one sample by 0.30 eV on average, or 11% of their mean size (HSE06 by 0.31 eV and PBEsol by 0.29 eV), and by 1.1 at most, and had the right sign in 14 of the 14 of 0.2 eV or more. It missed 4 distances between lines of unlike elements by 0.34 eV on average, or 0.16% (HSE06 by 0.26 eV and PBEsol by 0.53 eV), and by 0.5 at most. That met our own marks. It had no case like this one, with such a species on this sort of substrate, so these values' errors may be larger. A transition metal's own line in a compound is less sure: r²SCAN missed 6 measured shifts of Ti, Cr, Fe and Co between gases by 0.45 eV on average, or 18% (HSE06 by 0.30 eV). The scale of Hf is set in a metallic crystal, and carries over to other materials less well. On such scales r²SCAN's binding energies of gases were off from measurements by -0.1 to +0.1 eV for Sn, -1.2 to -0.3 eV for Ti, -1.1 to -0.3 eV for Cr, +0.3 to +0.4 eV for Fe and +0.2 to +0.9 eV for Co (at most 0.3%), and no other element was tested. A distance between such a line and another element's has that error too, and shifts between like compounds should be surer. On the molecules by which we chose the PAW files, r²SCAN's shifts differed on average from those of all-electron PySCF, whose whole core relaxes, by 0.10 eV for B (3%; 5 molecules; 0.12 eV in the final-state part alone), 0.03 eV for F (3%; 8 molecules; 0.01 eV in the final-state part alone), 0.04 eV for Hf (2%; 3 molecules; 0.25 eV in the final-state part alone) and 0.03 eV for O (2%; 8 molecules; 0.05 eV in the final-state part alone). In tests on a few insulators and semiconductors, a line moved by 0.03 eV on average and 0.16 at most with the holes twice as far apart, at the same coverage (21 holes, in PBEsol); by 0.03 eV on average and 0.10 at most with a thicker slab (9 holes, in PBEsol); by 0.01 eV on average and 0.08 at most with a finer k-mesh (15 holes, in PBEsol); by 0.03 eV on average and 0.13 at most with a cutoff of 600 eV and exact projectors (9 holes, in r²SCAN). Between our thin slabs of one compound, the distance of the substrate's own lines from each other varies by up to about 0.4 eV (0.7 in SrTiO₃). No shift of a surface species from a free molecule was checked against measurements, and such a one also has the error of the face's vacuum level. The lines are for this coverage, and include the field of the species in the other cells. In three PBEsol tests outside metals, a quarter of the coverage moved a line by 0.14 to 0.37 eV, or 14 to 27% of the species' change to the vacuum level. A line also depends on its structure: bonds 0.02 Å shorter moved one molecule's Hf 4f by 0.22 eV.", "substrate": {"about": "Its own lines are of a hole on one atom near the clean slab's middle, which is only 7 Å under its outermost atoms, moved by their initial-state shifts to the mean of that element's atoms there.", "binding_energy_eV": {"Hf 4f7/2": {"r²SCAN": 21.88, "HSE06": 21.89, "PBEsol": 21.55}, "O 1s": {"r²SCAN": 535.63, "HSE06": 535.63, "PBEsol": 535.78}}, "standard_deviation_of_those_atoms'_levels_in_r²SCAN_eV": {"Hf": 0.26, "O": 0.31}, "electronic_permittivity_in_the_slab's_middle_in_r²SCAN": 4.3, "change_of_the_vacuum_level_from_the_clean_face's_in_r²SCAN_eV": 0.42}, "lines": [{"line": "B 1s", "atom": "B1", "which_is": "B in BF3, bonded to 3 F, and to O of the surface", "atoms_like_it_with_itself": 1, "bond_lengths_ang": {"F": [1.33, 1.43, 1.48], "surface O": [1.46]}, "height_over_the_clean_face's_outermost_heavy_atom_ang": -1.3, "binding_energy_eV": {"r²SCAN": 199.83, "HSE06": 199.75, "PBEsol": 199.72}, "shifts": [{"from": "free BF3's B bonded to 3 F", "eV": {"r²SCAN": -3.08, "HSE06": -3.11, "PBEsol": -3.03}, "initial-state_part_in_r²SCAN_eV": -0.54, "final-state_part_in_r²SCAN_eV": -2.54}], "in_r²SCAN": {"bader_charge_without_and_with_the_hole_e": [2.45, 2.29], "species'_gain_of_bader_electrons_with_the_hole": 0.48, "correction_for_the_hole's_images_already_included_eV": 2.62}}, {"line": "F 1s", "atom": "F2", "which_is": "F in BF3, bonded to B, and to Hf of the surface", "atoms_like_it_with_itself": 2, "bond_lengths_ang": {"B": [1.43], "surface Hf": [2.38]}, "height_over_the_clean_face's_outermost_heavy_atom_ang": -1.4, "binding_energy_eV": {"r²SCAN": 691.92, "HSE06": 691.89, "PBEsol": 691.88}, "shifts": [{"from": "free BF3's F bonded to B", "eV": {"r²SCAN": -2.88, "HSE06": -2.93, "PBEsol": -2.9}, "initial-state_part_in_r²SCAN_eV": -0.65, "final-state_part_in_r²SCAN_eV": -2.23}], "in_r²SCAN": {"bader_charge_without_and_with_the_hole_e": [-0.83, -0.03], "species'_gain_of_bader_electrons_with_the_hole": 0.16, "range_of_the_like_atoms'_initial-state_shifts_from_this_one_eV": [0.0, 0.19], "correction_for_the_hole's_images_already_included_eV": 2.6}}, {"line": "F 1s", "atom": "F3", "which_is": "F in BF3, bonded to B", "atoms_like_it_with_itself": 1, "bond_lengths_ang": {"B": [1.33]}, "height_over_the_clean_face's_outermost_heavy_atom_ang": -0.3, "binding_energy_eV": {"r²SCAN": 691.78, "HSE06": 691.75, "PBEsol": 691.77}, "shifts": [{"from": "free BF3's F bonded to B", "eV": {"r²SCAN": -3.02, "HSE06": -3.06, "PBEsol": -3.01}, "initial-state_part_in_r²SCAN_eV": -1.49, "final-state_part_in_r²SCAN_eV": -1.53}], "in_r²SCAN": {"bader_charge_without_and_with_the_hole_e": [-0.83, 0.01], "species'_gain_of_bader_electrons_with_the_hole": 0.14, "correction_for_the_hole's_images_already_included_eV": 2.8}}, {"line": "Hf 4f7/2", "atom": "Hf4", "which_is": "surface Hf bonded to 7 O, and to F of the species", "atoms_like_it_with_itself": 1, "bond_lengths_ang": {"O": "2.07 to 2.38", "species F": [2.38]}, "height_over_the_clean_face's_outermost_heavy_atom_ang": -3.8, "binding_energy_eV": {"r²SCAN": 22.58, "HSE06": 22.6, "PBEsol": 22.19}, "shifts": [{"from": "the substrate's own line", "eV": {"r²SCAN": 0.7, "HSE06": 0.71, "PBEsol": 0.64}, "initial-state_part_in_r²SCAN_eV": 0.67, "final-state_part_in_r²SCAN_eV": 0.03}], "in_r²SCAN": {"bader_charge_without_and_with_the_hole_e": [2.67, 2.8], "correction_for_the_hole's_images_already_included_eV": 2.3}}, {"line": "O 1s", "atom": "O5", "which_is": "surface O bonded to 3 Hf, and to B of the species", "atoms_like_it_with_itself": 1, "bond_lengths_ang": {"Hf": [2.21, 2.26, 2.34], "species B": [1.46]}, "height_over_the_clean_face's_outermost_heavy_atom_ang": -2.7, "binding_energy_eV": {"r²SCAN": 537.23, "HSE06": 537.26, "PBEsol": 537.3}, "shifts": [{"from": "the substrate's own line", "eV": {"r²SCAN": 1.6, "HSE06": 1.64, "PBEsol": 1.52}, "initial-state_part_in_r²SCAN_eV": 0.84, "final-state_part_in_r²SCAN_eV": 0.76}], "in_r²SCAN": {"bader_charge_without_and_with_the_hole_e": [-1.47, -0.87], "correction_for_the_hole's_images_already_included_eV": 2.44}}, {"line": "Hf 4f7/2", "atom": "Hf6", "which_is": "surface Hf bonded to 5 O and F, and to F of the species", "atoms_like_it_with_itself": 1, "bond_lengths_ang": {"O": [2.06, 2.09, 2.12, 2.15, 2.26], "F": [2.1], "species F": [2.23]}, "height_over_the_clean_face's_outermost_heavy_atom_ang": -3.1, "binding_energy_eV": {"r²SCAN": 22.79, "HSE06": 22.83, "PBEsol": 22.39}, "shifts": [{"from": "the substrate's own line", "eV": {"r²SCAN": 0.91, "HSE06": 0.95, "PBEsol": 0.84}, "initial-state_part_in_r²SCAN_eV": 0.74, "final-state_part_in_r²SCAN_eV": 0.17}], "in_r²SCAN": {"bader_charge_without_and_with_the_hole_e": [2.69, 2.83], "correction_for_the_hole's_images_already_included_eV": 2.37}}], "agreement_of_the_functionals": {"shifts_whose_sign_they_agree_on": 6, "shifts_whose_sign_they_disagree_on": 0, "their_mean_span": "0.08 eV, or 4% of the shifts' mean size"}, "clean_face's_top_atoms'_binding_energies_in_r²SCAN_eV": ["F bonded to 2 Hf, 1.6 Å deep: 691.22", "Hf bonded to 5 O and F, 3.2 Å deep: 22.53", "O bonded to 3 Hf, 2.7 Å deep: 535.73", "F bonded to Hf, 0.0 Å deep: 690.53", "Hf bonded to 6 O and F, 3.5 Å deep: 22.35", "Hf bonded to 5 F and O, 1.8 Å deep: 23.44", "Hf bonded to 3 O and 4 F, 2.7 Å deep: 22.87", "Hf bonded to 4 O and 2 F, 3.4 Å deep: 22.77"], "structure": {"about": "In Å, with z along the outward normal. The atoms with lines are numbered, and the rest of the species and the slab's nearest atoms follow.", "cell_ang": [[11.045, 0.0, 0.0], [-0.301, 10.819, 0.0], [0.0, 0.0, 23.0]], "atoms": ["B1 0.00 0.00 0.00", "F2 -1.42 0.17 -0.11", "F3 0.53 0.66 1.03", "Hf4 -1.53 0.10 -2.48", "O5 0.51 0.26 -1.34", "Hf6 1.40 -1.77 -1.78", "F 0.24 -1.46 0.10", "O 2.37 -0.45 -3.03", "O -2.10 2.02 -1.98", "O -2.11 -1.76 -1.72", "O 2.78 -3.34 -1.86", "F 2.81 -1.39 -0.27", "O -0.12 -1.66 -3.26", "O -2.18 -0.41 -4.46", "O -0.13 1.34 -3.54", "O 0.33 -3.61 -1.47", "O -3.71 0.11 -2.37", "Hf 1.75 1.60 -2.58", "F 2.55 2.32 -0.67", "Hf -1.27 -3.41 -2.68", "Hf 4.15 -3.02 -0.47", "Hf -4.08 -1.97 -2.06", "O 1.00 -7.36 -2.27", "Hf -4.19 0.17 -4.54", "Hf -1.15 3.34 -3.31", "O -1.93 2.47 -5.03", "O 1.53 -4.44 -4.10", "Hf 1.38 -5.29 -2.18", "Hf -0.69 -1.68 -5.45", "Hf -4.11 2.56 -2.10"]}, "run_times": ["the ground state of a slab in VASP, in PBEsol and then r²SCAN and then HSE06, with its answer to a field (101 atoms): 2,242 s on 16 vCPUs (AMD EPYC).", "a core hole of a slab in VASP, in PBEsol and then r²SCAN and then HSE06, 6 runs (101 atoms): 818 to 1,285 s each on 16 vCPUs (Intel Xeon)."]}